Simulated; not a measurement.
{"formula": "Sc2Cu3Ga", "space_group": "R-3m", "property": "orbital make-up of the electronic states", "method": {"name": "r²SCAN, with Löwdin's projections of the states", "program": "our DFT code", "known_error": "In our tests on 61 crystals, our DFT code and VASP agreed within 0.05 eV on a centre and 1 point on a share nine times in ten, but another choice of orbitals often changes a share by 10 to 60% of itself, and typically moves a centre by 0.1 eV, or by 0.3 for an early metal's d and 0.7 for a metal's p."}, "notes": ["Our DFT code projects the states on free atoms' orbitals, made orthogonal by Löwdin's method, and our own script averages over energy, so counts and shares are approximate.", "A shell's centre is the mean energy of the middle 80% of its filled states, over all its element's atoms, and its marks are the means around their 10% and 90% points. Its count includes its share of the bonds, so a formally empty shell has one too.", "Energies are from the Fermi level, and states are counted down to −12 eV, or −17 for Sc 3d, Ga 4s and Ga 4p. A shell may have gaps between its marks, so its centre is a mean and needn't be a level. Weight in a distant band can pull a mark far out, and the centre too.", "Densities of states are of both spins, and are converged to about 5%, except beside narrow peaks and in dips. Those at the Fermi level are averaged over about 0.1 eV, so beside a steep edge they take in its tail.", "The rest of the states lies in shells that aren't named, such as most elements' outer s, or in no orbital, as between the atoms. Most metals' empty p shells aren't projected on, so their neighbours' counts and shares take in part of that weight.", "The d shell of Sc is wide enough to take in part of the neighbours' states, so its weight in the filled states and at the Fermi level can be too high."], "values": {"filled_shells": {"Sc 3d": {"electrons_per_atom": 1.9, "centre_eV": -1.85, "lower_mark_eV": -5.0, "upper_mark_eV": -0.2}, "Cu 3d": {"electrons_per_atom": 9.7, "centre_eV": -3.36, "lower_mark_eV": -4.3, "upper_mark_eV": -2.3}, "Ga 4s": {"electrons_per_atom": 1.3, "centre_eV": -7.12, "lower_mark_eV": -8.8, "upper_mark_eV": -2.1}, "Ga 4p": {"electrons_per_atom": 3.0, "centre_eV": -3.16, "lower_mark_eV": -5.8, "upper_mark_eV": -0.7}}, "states_at_the_fermi_level_per_eV_per_atom": 0.57, "mean_states_per_eV_per_atom_in_ranges_from_the_fermi_level": {"−1.5 to 0 eV": 0.57, "−0.3 to 0 eV": 0.56, "0 to 0.3 eV": 0.58, "0 to 1.5 eV": 0.78}, "shares_at_the_fermi_level_percent": {"Sc 3d": 55, "Cu 3d": 11, "Ga 4p": 10, "Ga 4s": 1, "the rest": 24}, "states_at_the_fermi_level_per_eV_per_atom_of_its_element": {"Sc 3d": 0.94, "Cu 3d": 0.12, "Ga 4s": 0.03, "Ga 4p": 0.33}}, "structure": {"cell": {"a": 5.082, "c": 12.278}, "sites": [["Sc", "6c", 0, 0, 0.3746], ["Cu", "9d", 0.5, 0, 0.5], ["Ga", "3a", 0, 0, 0]], "relaxed_in": "r²SCAN", "starting_structure": "a calculated one from the Alexandria database"}, "ground_state": {"method": "r²SCAN", "program": "our DFT code", "energy_above_hull_meV_per_atom": 31, "magnetic_order": "none"}, "notes_on_the_results": {"notes": ["Within 1.5 eV of the Fermi level the density of states, per eV and atom and averaged over about 0.1 eV, is highest (1.71) at +0.55 eV. It stays above half of that from +0.33 to +0.78 eV. Within 1.5 eV of the Fermi level it is lowest (0.41) at +1.05 eV."]}, "run_times": {"this_property": ["Our DFT code, r²SCAN single point with density of states (6 atoms, 9×9×9 k-mesh, 16×16×16 k-mesh for the density of states): 11 s on 16 vCPUs (AMD EPYC)."]}}